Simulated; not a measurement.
{"formula": "ZnTiNb2O8", "space_group": "P2", "property": "phonon spectrum", "method": {"name": "harmonic phonons by finite displacements in r²SCAN", "program": "The DFT code for the forces and phonopy 4.13 for the dynamical matrices, with our own scripts for the force constants, their interpolation and the sums", "known_error": "In our tests of r²SCAN on insulators without moments, the highest optical frequency at Γ, without any longitudinal shift, was typically 1.3% from the measured one (91 crystals) and the entropy at 298 K 1.2% (62), with nine in ten within about 6 and 4%, but one soft polar mode was 30% too low. Those tests had phonopy's usual interpolation, and not this one, which hasn't been tested against measurement. It's least sure for the softest sound waves, which it can make too stiff or too soft, and so for the displacements, above all in layers, chains or molecules."}, "notes": ["The force constants are from frozen waves at 8 distinct wavevectors, on a superlattice that is at least 9 Å across.", "The LO–TO splitting is from Born charges and ε∞ found by perturbation theory with r²SCAN.", "The optical frequencies at Γ are without the shift of the longitudinal modes.", "On a superlattice under 10 Å across the displacements may be off by 5% or more, since it has few of the long waves on which they rest.", "The sums over the modes are given whether or not the crystal survives to each temperature, and leave out anharmonicity and thermal expansion.", "An instability between the calculated wavevectors could be missed, as could a weak one to a uniform strain.", "The Debye temperature is that of a Debye spectrum with the same mean frequency, and can lie far from the usual one, which rests on the sound waves.", "Wavevectors q are in the reciprocal axes of the conventional cell.", "The remaining notes are on the crystal's structure and ground state.", "The gap in r²SCAN is typically 20 to 30% too narrow, by our tests."], "structure": {"cell": {"a": 4.699, "b": 5.687, "c": 4.958, "beta": 91.54}, "sites": [["Zn", "1a", 0, 0, 0], ["Ti", "1c", 0.5, 0.4727, 0], ["Nb", "1b", 0, 0.6172, 0.5], ["Nb", "1d", 0.5, 0.1098, 0.5], ["O", "2e", 0.2255, 0.9125, 0.3399], ["O", "2e", 0.2428, 0.6777, 0.8198], ["O", "2e", 0.2627, 0.4213, 0.3197], ["O", "2e", 0.291, 0.2021, 0.8141]], "relaxed_in": "r²SCAN", "starting_structure": "a calculated one from the Materials Project"}, "values": {"has_imaginary_modes": false, "highest_frequency_cm-1": 861, "optical_frequencies_at_gamma_cm-1": [69, 109, 135, 154, 182, 187, 194, 218, 235, 237, 243, 277, 315, 318, 338, 345, 368, 378, 408, 419, 425, 440, 460, 462, 488, 526, 559, 572, 624, 625, 678, 754, 850], "highest_longitudinal_frequency_at_gamma_cm-1": 851, "frequencies_at_zone_boundary_cm-1": {"q = (0, 1/2, 0)": [32, 66, 105, 122, 126, 164, 167, 177, 182, 212, 223, 231, 240, 256, 274, 308, 326, 328, 360, 382, 397, 405, 419, 438, 453, 457, 495, 504, 528, 556, 621, 637, 654, 711, 818, 844], "q = (1/2, 0, 1/2)": [37, 99, 115, 116, 148, 155, 156, 172, 200, 231, 244, 256, 274, 275, 277, 280, 320, 320, 329, 353, 368, 384, 414, 418, 447, 455, 475, 509, 524, 572, 576, 627, 698, 762, 804, 825], "q = (1/2, 1/2, 0)": [69, 98, 125, 145, 147, 150, 198, 211, 214, 218, 226, 236, 243, 254, 281, 287, 309, 313, 357, 373, 406, 417, 423, 435, 446, 460, 460, 506, 527, 546, 609, 615, 669, 742, 824, 840], "q = (0, 1/2, 1/2)": [73, 106, 113, 144, 155, 166, 187, 195, 197, 227, 233, 239, 245, 280, 287, 295, 299, 340, 345, 360, 385, 404, 421, 444, 450, 468, 481, 482, 550, 566, 578, 608, 709, 777, 784, 842], "q = (1/2, 1/2, 1/2)": [83, 103, 106, 115, 133, 141, 156, 157, 224, 231, 248, 262, 267, 274, 283, 297, 315, 336, 348, 361, 381, 384, 405, 440, 455, 458, 466, 483, 509, 586, 592, 615, 672, 753, 802, 823], "q = (0, 0, 1/2)": [85, 97, 102, 125, 143, 145, 167, 182, 190, 214, 228, 245, 262, 274, 280, 310, 315, 334, 353, 364, 375, 396, 398, 446, 447, 455, 495, 495, 533, 570, 622, 632, 681, 763, 809, 840], "q = (1/2, 0, 0)": [92, 93, 95, 124, 169, 177, 187, 201, 204, 214, 232, 237, 250, 255, 258, 271, 322, 325, 345, 360, 398, 408, 416, 437, 460, 461, 467, 521, 526, 540, 604, 614, 691, 764, 821, 861]}, "dispersion_cm-1": {"(ζ, 0, 0)": {"ζ = 0": [0, 0, 0, 91, 109, 137, 175, 187, 193, 217, 233, 235, 243, 277, 282, 317, 318, 343, 345, 378, 378, 419, 425, 438, 441, 462, 485, 491, 559, 572, 619, 625, 674, 754, 836, 850], "ζ = 1/4*": [51, 68, 106, 108, 132, 155, 178, 189, 208, 210, 225, 236, 247, 266, 285, 296, 308, 332, 347, 370, 398, 407, 417, 438, 450, 460, 486, 504, 537, 555, 613, 618, 683, 760, 826, 857], "ζ = 1/2": [92, 93, 95, 124, 169, 177, 187, 201, 204, 214, 232, 237, 250, 255, 258, 271, 322, 325, 345, 360, 398, 408, 416, 437, 460, 461, 467, 521, 526, 540, 604, 614, 691, 764, 821, 861]}, "(0, ζ, 0)": {"ζ = 0": [0, 0, 0, 69, 111, 135, 154, 182, 194, 210, 218, 237, 241, 243, 278, 315, 338, 339, 359, 368, 396, 408, 423, 440, 444, 460, 488, 526, 535, 570, 592, 624, 678, 717, 808, 851], "ζ = 1/4*": [28, 43, 87, 90, 122, 133, 159, 184, 203, 205, 221, 234, 240, 258, 267, 313, 331, 334, 359, 373, 401, 405, 429, 432, 450, 452, 492, 522, 528, 558, 610, 627, 668, 714, 812, 848], "ζ = 1/2": [32, 66, 105, 122, 126, 164, 167, 177, 182, 212, 223, 231, 240, 256, 274, 308, 326, 328, 360, 382, 397, 405, 419, 438, 453, 457, 495, 504, 528, 556, 621, 637, 654, 711, 818, 844]}, "(0, 0, ζ)": {"ζ = 0": [0, 0, 0, 109, 122, 136, 158, 187, 188, 213, 221, 235, 243, 277, 305, 316, 318, 345, 351, 378, 407, 419, 425, 428, 442, 462, 472, 510, 559, 572, 623, 625, 659, 754, 808, 850], "ζ = 1/4*": [57, 68, 103, 114, 135, 149, 163, 170, 191, 207, 222, 239, 262, 281, 287, 301, 325, 340, 349, 377, 383, 400, 423, 434, 452, 456, 498, 503, 529, 566, 622, 640, 665, 758, 809, 846], "ζ = 1/2": [85, 97, 102, 125, 143, 145, 167, 182, 190, 214, 228, 245, 262, 274, 280, 310, 315, 334, 353, 364, 375, 396, 398, 446, 447, 455, 495, 495, 533, 570, 622, 632, 681, 763, 809, 840]}}, "density_of_states": {"bin_width_cm-1": 50, "percent_of_modes": [0, 5, 10, 8, 10, 10, 8, 8, 9, 8, 5, 4, 4, 3, 1, 3, 5, 0]}, "mean_frequency_cm-1": 370, "mean_frequency_by_element_cm-1": {"Zn": 159, "Ti": 290, "Nb": 242, "O": 439}, "debye_temperature_of_the_mean_frequency_K": 710, "widest_gap_cm-1": 0, "zero_point_energy_meV_per_atom": 68.9, "vibrational_free_energy_meV_per_atom": {"50 K": 69, "100 K": 67, "200 K": 59, "298 K": 44, "600 K": -39, "1000 K": -204}, "vibrational_entropy_J_per_K_mol_atoms": {"50 K": 1.0, "100 K": 4.1, "200 K": 11.7, "298 K": 18.4, "600 K": 33.3, "1000 K": 45.4}, "isochoric_heat_capacity_J_per_K_mol_atoms": {"50 K": 2.4, "100 K": 7.2, "200 K": 14.8, "298 K": 18.8, "600 K": 23.0, "1000 K": 24.2}, "isochoric_specific_heat_at_298_K_J_per_g_K": 0.529, "mean_on_site_force_constant_N_per_m": {"Zn": 125, "Ti": 305, "Nb": 480, "O": 215}, "rms_displacement_along_one_axis_at_298_K_Å": {"Zn": 0.09, "Ti": 0.076, "Nb": 0.066, "O": 0.078}, "rms_displacement_along_one_axis_at_0_K_Å": {"Zn": 0.045, "Ti": 0.041, "Nb": 0.034, "O": 0.055}, "rms_displacement_by_axis_at_298_K_Å": {"Zn": {"a": 0.085, "b": 0.108, "c": 0.073}, "Ti": {"a": 0.082, "b": 0.076, "c": 0.069}, "Nb": {"a": 0.064, "b": 0.065, "c": 0.068}, "O": {"a": 0.079, "b": 0.08, "c": 0.077}}}, "ground_state": {"method": "r²SCAN", "program": "dft", "energy_above_hull_meV_per_atom": 23, "magnetic_order": "none"}, "notes_on_the_results": {"notes": ["For the interpolation, each force constant, apart from the dipoles' part, which is summed by Ewald's method, is shared among its pair's periodic images, with weights that fall as the seventh power of their distance, and the shares are then adjusted to meet Born and Huang's conditions of rotational invariance and zero stress. That leaves the modes at the superlattice's own wavevectors as they were calculated.", "The zone's boundary is listed only where a wave doubles the cell. The softest mode there has 56% of its kinetic energy on Nb and 34% on Ti. Ti moves furthest.", "The spectrum has no gap wider than 6 cm⁻¹.", "The dispersion's lines are in the reciprocal axes of the conventional cell, and run from Γ up to the wave that doubles the primitive cell. A point with * is interpolated, which is least sure for the lowest branches, and can make a real mode imaginary, or an imaginary one real. At ζ = 0 the longitudinal modes have their shift for that direction. On a superlattice under 10 Å across, a low mode with * can be off by half or more, as one was in our test of HfVGe."]}, "run_times": {"this_property": ["r²SCAN single point, 41 runs (12 atoms, 128 k-points): 16 to 21 s each on 4 vCPUs (AMD EPYC), summing to 12 min.", "r²SCAN single point, 128 runs (24 atoms): from 7 s to 18 s (both of those: 64 k-points) on 16 vCPUs, summing to 28 min.", "r²SCAN DFPT permittivity and Born charges with their ground state (12 atoms, 72 k-points, further k-points of its own for the field's response): 21 s on 4 vCPUs (Intel Xeon 6975P-C).", "phonopy, phonon spectrum and thermal properties from given force constants (12 atoms): 4 s on 4 vCPUs (AMD EPYC).", "phonopy, phonon spectrum and thermal properties from given force constants (12 atoms): 28 s on 1 vCPU (Intel Xeon).", "phonopy, phonon density of states from given force constants (12 atoms): 10 s on 1 vCPU (Intel Xeon).", "phonopy, phonon dispersion from given force constants (12 atoms): 1 s on 1 vCPU (Intel Xeon).", "Together these used 8.4 vCPU-hours."]}}